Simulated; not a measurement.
{"formula": "V2FeB2", "space_group": "P4/mbm", "property": "plasma frequency and Fermi velocity", "method": {"name": "r²SCAN", "program": "The DFT code and BoltzTraP2 26.3.1", "known_error": "In our tests on 28 metals, its plasma frequencies missed the measured ones by 13% in the median and were mostly too high, most of all in the magnets Fe and FeSn, at 1.7 and 2.6 times the measured."}, "notes": ["BoltzTraP2 interpolated the bands from 2190 irreducible k-points. The sums over the Fermi surface are at 300 K, without spin–orbit coupling. The plasma frequency is Drude's, unscreened. All electrons are taken to have one mean free path λ, which isn't calculated. Correlations that make electrons heavier are left out.", "These are the figures of the magnetic order that is given, and can change much with that order.", "The remaining notes are on the crystal's structure and ground state.", "r²SCAN puts the magnetic metals Cr, Fe and Co too low in energy beside many of their compounds, so one that has been made can seem unstable, most of all where that element is among its competing phases.", "r²SCAN can give a metal moments that are too large, or that the real one lacks, and can choose the wrong order."], "values": {"plasma_frequency_eV": 2.89, "rms_fermi_velocity_1e5_m_per_s": 2.75, "resistivity_times_mean_free_path_1e-16_ohm_m2": 17.6, "lowest_plasma_frequency_eV": 2.79, "highest_plasma_frequency_eV": 3.08, "resistivity_times_mean_free_path_along_best_axis_1e-16_ohm_m2": 15.2, "resistivity_times_mean_free_path_along_worst_axis_1e-16_ohm_m2": 19.2}, "structure": {"cell": {"a": 5.56, "c": 3.032}, "sites": [["V", "4g", 0.178, 0.678, 0], ["Fe", "2b", 0, 0, 0.5], ["B", "4h", 0.3879, 0.8879, 0.5]], "relaxed_in": "r²SCAN", "starting_structure": "a calculated one from the Alexandria database"}, "ground_state": {"method": "r²SCAN", "program": "dft", "energy_above_hull_meV_per_atom": 51, "magnetic_order": "antiferromagnetic"}, "notes_on_the_results": {"notes": ["The plasma frequency is 2.79 eV in the ab plane and 3.08 along c, with a root mean square of 2.89. On their own k-mesh, these sums have 0.40 states per eV and atom at the Fermi level.", "The resistivity times λ is 19.2 × 10⁻¹⁶ Ω m² in the ab plane and 15.2 along c, with a harmonic mean of 17.6."]}, "run_times": {"this_property": ["r²SCAN single point with band energies, 9 runs (10 atoms, 980 k-points, spin-polarised): from 15 s (bands at 306 k-points) to 42 s (bands at 320 k-points) on 16 vCPUs (Intel Xeon), summing to 4.2 min.", "BoltzTraP2, band interpolation and Boltzmann transport, 4 runs (10 atoms, 12 bands): from 5 s (111 irreducible k-points) to 25 s (2,190 irreducible k-points) on 4 vCPUs (Intel Xeon), summing to 42 s.", "Together these used 69 vCPU-minutes."]}}